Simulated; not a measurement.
{"material": "amorphous Si₇₉La₁₁Al₁₀ oxynitride with 55% N", "family": "silicate glasses and oxynitrides", "design": {"base": "Si", "second": "Al", "second_percent": 10, "third": "La", "third_percent": 11, "fourth": null, "fourth_percent": 0, "nitrogen": 55}, "nominal_atomic_percent": {"Al": 4.02, "La": 4.42, "N": 32.88, "O": 26.9, "Si": 31.77}, "method": "One cell of this glass, which learned potentials quenched from the melt and DFT then relaxed. One cell's values scatter about the glass's. Springs kept the hot anions from pairing. So fast a quench leaves more disorder than a real glass has, and the composition may really crystallise or unmix. VASP then calculated the cells in r²SCAN+rVV10 at one k-point, without spin. A cell counts as relaxed if no force is over 0.15 eV/Å. A learned potential proposes how the ions follow a strain or a field, and directions in which it slides are pinned. That can leave one cell's modulus a fifth too high. The moduli are Voigt's averages, an upper bound. Neighbours are counted within 1.32 times the cation's usual distance to its three nearest anions, and their means are over the cations. The mean bond length averages each kind of bond's median. The formation energy is from the elements' crystals and molecules, whose runs had their own cutoff and k-meshes, with no correction. The electrons' responses are plain r²SCAN's. The spectrum is of independent electrons on a finer mesh, with the empty bands raised by HSE06's shift. Tauc's line is fitted where α is 30,000 to 200,000 per cm, and no gap is given where it ends well below the cells' lowest transitions. The index is at 633 nm, from ε∞ in a finite field, with that spectrum's dispersion.", "check_against_measurements": {"summary": "Against measurements on dense films and bulk glasses of oxides and oxynitrides, this method's mean error, and its root-mean-square error in a change, were: density 1% low and 5% (45 cases); Young's modulus 18% low and 21% (29 cases); index 1% high and 3% (34 cases); dielectric constant κ 3% low and 37% (76 cases); Tauc gap 13% low and 23% (31 cases, and 1 with no value). Over amorphous materials of all sorts, they were 1% high and 2% for 50 bond lengths, and 1% high and 13% for 53 coordination numbers. No formation energy or thermal conductivity was compared.", "properties": {"density": {"bar": "met", "least_change_taken_as_resolved": "12%"}, "Young's modulus": {"bar": "missed, with an error in a change of 21% (23% among films), against a bar of 11% and 64% for predicting no change", "least_change_taken_as_resolved": "26%"}, "refractive index": {"bar": "missed, with an error in a change of 4.1% among films, against a bar of 3.5% and 19% for predicting no change", "least_change_taken_as_resolved": "7%"}, "dielectric constant κ": {"bar": "missed, with an error in a change of 37% (45% among films), against a bar of 15% and 90% for predicting no change", "least_change_taken_as_resolved": "45%"}, "Tauc gap": {"bar": "missed, with an error in a change of 23%, against a bar of 9% and 39% for predicting no change", "least_change_taken_as_resolved": "26%"}, "mean bond length": {"bar": "missed, with an error in a change of 2.7% among films, against a bar of 2% and 22% for predicting no change", "least_change_taken_as_resolved": "4%"}, "mean coordination number": {"bar": "missed, with an error in a change of 13% (15% among films), against a bar of 10% and 69% for predicting no change", "least_change_taken_as_resolved": "17%"}}}, "atoms_in_the_cell": {"Al": 4, "La": 4, "N": 32, "O": 26, "Si": 31}, "density_g_per_cm3": 3.347, "youngs_modulus_gpa": 152.751, "mean_coordination": 4.333, "mean_bond_length_angstrom": 1.865, "formation_energy_ev_per_atom": -1.955, "bulk_modulus_gpa": 106.907, "shear_modulus_gpa": 60.526, "failures": [], "structure_from_the_learned_potential": {"cubic_cell_side_angstrom": 10.603, "positions_angstrom": {"Al": [[7.312, 2.734, 4.599], [4.06, 6.633, 6.314], [5.778, 4.772, 2.467], [0.552, 0.822, 0.722]], "La": [[2.52, 5.267, 9.617], [3.589, 1.94, 0.899], [4.86, 2.686, 7.674], [0.961, 8.347, 3.738]], "N": [[0.487, 1.759, 9.766], [2.956, 2.988, 9.139], [8.407, 1.707, 8.128], [8.048, 7.61, 4.187], [4.009, 8.299, 7.398], [9.517, 0.356, 1.233], [0.51, 1.168, 4.522], [2.873, 8.246, 2.331], [7.734, 10.058, 9.63], [0.355, 3.418, 3.729], [0.812, 1.744, 7.31], [3.441, 7.801, 4.915], [3.333, 8.371, 9.95], [9.541, 3.868, 8.342], [6.239, 7.799, 9.419], [4.615, 10.322, 5.543], [7.976, 2.871, 0.938], [8.134, 6.431, 8.694], [8.664, 8.21, 0.253], [6.813, 4.129, 7.287], [3.028, 3.538, 3.44], [4.388, 5.945, 2.904], [1.851, 10.115, 0.393], [6.86, 4.768, 10.302], [5.999, 1.901, 9.73], [8.477, 1.947, 3.449], [9.591, 5.448, 0.217], [7.546, 5.402, 2.27], [7.169, 10.578, 1.712], [8.861, 3.002, 5.696], [6.085, 6.883, 6.244], [4.598, 4.809, 5.827]], "O": [[10.22, 10.101, 6.347], [0.401, 7.662, 6.4], [4.782, 6.028, 8.846], [2.771, 0.353, 8.656], [7.366, 5.006, 4.812], [2.507, 6.069, 7.211], [2.087, 10.03, 5.969], [6.02, 0.338, 7.77], [1.406, 1.91, 1.841], [0.308, 6.084, 8.496], [9.772, 5.805, 3.767], [5.261, 0.813, 3.205], [5.45, 8.656, 3.056], [4.472, 10.131, 1.134], [1.68, 5.842, 3.628], [4.043, 2.227, 5.362], [0.154, 7.486, 1.82], [2.474, 4.858, 1.173], [5.277, 3.517, 1.234], [5.75, 3.476, 3.804], [8.945, 8.599, 7.932], [6.518, 1.52, 5.598], [7.15, 9.459, 5.897], [2.796, 0.891, 3.566], [0.892, 9.058, 8.549], [0.487, 5.122, 5.893]], "Si": [[6.479, 3.138, 0.114], [4.619, 7.849, 8.887], [4.159, 0.875, 4.41], [7.138, 0.841, 8.918], [5.678, 10.105, 2.292], [8.297, 3.272, 7.253], [4.285, 3.677, 4.6], [2.172, 9.596, 9.38], [1.607, 2.192, 3.47], [10.386, 8.874, 7.369], [7.915, 8.283, 9.208], [7.081, 7.935, 5.432], [9.444, 5.408, 9.013], [0.836, 0.557, 6.064], [6.542, 6.056, 9.215], [9.798, 2.344, 4.451], [6.16, 0.079, 6.175], [8.181, 4.624, 0.887], [1.853, 1.772, 8.703], [0.937, 6.219, 6.96], [8.332, 9.902, 0.6], [3.135, 9.117, 0.954], [6.305, 5.209, 6.076], [2.865, 5.102, 2.704], [9.647, 7.035, 0.845], [0.427, 4.959, 4.274], [8.302, 1.392, 1.902], [10.05, 2.169, 8.493], [8.165, 6.014, 3.751], [3.51, 9.143, 6.044], [4.119, 7.649, 3.312]]}}, "structure_relaxed_by_dft": {"cubic_cell_side_angstrom": 10.596, "positions_angstrom": {"Al": [[7.312, 2.769, 4.599], [4.05, 6.626, 6.315], [5.755, 4.767, 2.446], [0.561, 0.845, 0.716]], "La": [[2.507, 5.244, 9.605], [3.617, 1.887, 0.906], [4.854, 2.671, 7.655], [0.987, 8.407, 3.778]], "N": [[0.498, 1.753, 9.743], [2.984, 2.968, 9.136], [8.399, 1.704, 8.138], [8.061, 7.583, 4.195], [3.999, 8.29, 7.399], [9.523, 0.36, 1.231], [0.509, 1.121, 4.485], [2.875, 8.269, 2.352], [7.712, 10.042, 9.642], [0.39, 3.401, 3.784], [0.829, 1.754, 7.284], [3.436, 7.802, 4.915], [3.319, 8.356, 9.949], [9.537, 3.865, 8.343], [6.23, 7.778, 9.404], [4.616, 10.319, 5.538], [7.963, 2.862, 0.942], [8.127, 6.418, 8.691], [8.683, 8.202, 0.248], [6.804, 4.12, 7.271], [3.03, 3.538, 3.411], [4.374, 5.948, 2.903], [1.882, 10.146, 0.4], [6.864, 4.746, 10.284], [5.983, 1.88, 9.724], [8.479, 1.971, 3.445], [9.585, 5.445, 0.232], [7.508, 5.413, 2.255], [7.187, 10.558, 1.731], [8.86, 2.981, 5.703], [6.082, 6.878, 6.234], [4.593, 4.806, 5.812]], "O": [[10.208, 10.119, 6.364], [0.408, 7.685, 6.41], [4.772, 6.001, 8.826], [2.772, 0.337, 8.623], [7.364, 4.967, 4.81], [2.5, 6.063, 7.193], [2.09, 10.024, 5.944], [6.02, 0.332, 7.754], [1.41, 1.935, 1.826], [0.312, 6.093, 8.503], [9.737, 5.73, 3.699], [5.266, 0.808, 3.193], [5.458, 8.644, 3.074], [4.501, 10.097, 1.126], [1.675, 5.844, 3.653], [4.017, 2.23, 5.346], [0.136, 7.524, 1.876], [2.43, 4.924, 1.169], [5.253, 3.508, 1.214], [5.741, 3.471, 3.786], [8.919, 8.595, 7.921], [6.5, 1.544, 5.585], [7.158, 9.468, 5.865], [2.809, 0.894, 3.536], [0.86, 9.073, 8.578], [0.422, 5.154, 5.893]], "Si": [[6.472, 3.121, 0.107], [4.612, 7.84, 8.885], [4.165, 0.876, 4.401], [7.13, 0.828, 8.914], [5.693, 10.083, 2.298], [8.291, 3.271, 7.251], [4.275, 3.681, 4.582], [2.172, 9.59, 9.381], [1.615, 2.193, 3.458], [10.366, 8.887, 7.379], [7.907, 8.265, 9.212], [7.094, 7.928, 5.435], [9.438, 5.402, 9.021], [0.838, 0.561, 6.042], [6.531, 6.039, 9.202], [9.799, 2.327, 4.461], [6.163, 0.09, 6.157], [8.17, 4.619, 0.89], [1.865, 1.766, 8.68], [0.926, 6.228, 6.96], [8.342, 9.886, 0.607], [3.137, 9.107, 0.956], [6.294, 5.204, 6.068], [2.848, 5.114, 2.703], [9.65, 7.031, 0.881], [0.413, 4.962, 4.274], [8.304, 1.39, 1.908], [10.048, 2.171, 8.484], [8.145, 5.992, 3.735], [3.515, 9.135, 6.045], [4.114, 7.645, 3.32]]}}, "run_times": ["melt and quench on the learned potential PET-MAD-S 1.6 (with VASP's single points, to correct its pressure), 6 runs (97 to 102 atoms): 2,777 to 3,443 s each on 4 vCPUs (Intel Xeon).", "r²SCAN+rVV10 relaxation in VASP, 6 runs (97 to 102 atoms): 257 to 585 s each on 16 vCPUs (AMD EPYC, Intel Xeon).", "r²SCAN response to a field in VASP, 4 runs (97 to 102 atoms): 918 to 1,792 s each on 16 vCPUs (AMD EPYC, Intel Xeon).", "r²SCAN+rVV10 force constants in VASP, 4 runs (97 to 102 atoms): 399 to 757 s each on 16 vCPUs (AMD EPYC, Intel Xeon).", "r²SCAN+rVV10 elastic constants in VASP, 6 runs (97 to 102 atoms): 626 to 966 s each on 16 vCPUs (AMD EPYC, Intel Xeon).", "HSE06 levels in VASP, 4 runs (97 to 102 atoms): 118 to 230 s each on 16 vCPUs (AMD EPYC, Intel Xeon).", "r²SCAN optical spectrum in VASP, 4 runs (97 to 102 atoms): 547 to 766 s each on 16 vCPUs (AMD EPYC, Intel Xeon)."]}